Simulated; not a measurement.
{"formula": "C12H10N4", "space_group": "P2_1/c", "property": "refractive index and optical absorption", "method": {"name": "r²SCAN+rVV10 by independent particles, moved to HSE06's gap, without excitons, local fields, phonons or spin–orbit coupling", "program": "dft", "known_error": "In our tests on three crystals of molecules or rare-gas atoms the refractive index was 6 to 9% too high, partly because their relaxed cells are denser than the measured ones."}, "notes": ["Local fields, which are strong in a molecule or a molecular ion, would lower the index most along its bonds, and can halve the birefringence.", "The onsets rest on HSE06's gap, which is too narrow in such crystals, and leave out excitons, which lower a real edge and so take back much of that error, or reverse it. In our two tests, that gap lay 0.3 and 0.4 eV above the measured edge of absorption.", "Coordinates of k are in the reciprocal axes of the conventional cell.", "The remaining notes are on the crystal's structure and ground state.", "In a crystal of molecules, the gap in r²SCAN+rVV10 was typically 35 to 45% narrower than by G₀W₀ in our tests."], "structure": {"cell": {"a": 3.66, "b": 10.826, "c": 12.586, "beta": 89.9}, "sites": [["C", "4e", 0.0258, 0.2394, 0.1554], ["C", "4e", 0.1044, 0.2261, 0.2628], ["C", "4e", 0.2302, 0.0443, 0.1187], ["C", "4e", 0.2575, 0.1157, 0.2985], ["C", "4e", 0.3216, 0.0228, 0.2237], ["C", "4e", 0.3442, 0.1015, 0.4104], ["H", "4e", 0.0925, 0.6753, 0.8744], ["H", "4e", 0.0482, 0.1998, 0.8186], ["H", "4e", 0.2713, 0.5273, 0.5594], ["H", "4e", 0.3015, 0.1806, 0.4631], ["H", "4e", 0.4445, 0.5637, 0.748], ["N", "4e", 0.0865, 0.1507, 0.0837], ["N", "4e", 0.4668, 0.5019, 0.946]], "relaxed_in": "r²SCAN+rVV10", "starting_structure": "a measured one from the Crystallography Open Database"}, "values": {"refractive_index_at_long_wavelengths": 1.9, "electronic_permittivity": 3.59, "refractive_index_at_589_nm": 1.99, "refractive_index_at_589_nm_by_polarisation": {"at 18° from a": 1.58, "along b": 1.99, "at 18° from c": 2.33}, "birefringence_at_long_wavelengths": 0.608, "birefringence_at_589_nm": 0.747, "abbe_number": 11, "onset_of_direct_absorption_at_1_per_μm_eV": 3.54, "onset_above_band_gap_eV": 0.13, "onset_of_direct_absorption_at_10_per_μm_eV": 3.78, "direct_absorption_at_589_nm_per_μm": 0, "efficiency_of_an_ideal_solar_cell_0.5_μm_thick_by_direct_absorption_percent": 1.0}, "ground_state": {"method": "r²SCAN+rVV10", "program": "dft", "energy_above_hull_meV_per_atom": 278, "magnetic_order": "none"}, "notes_on_the_results": {"notes": ["Every transition is moved up by 1.13 eV, which makes the least direct gap 3.52 eV, as in HSE06. The band gap in HSE06 is 3.41 eV, and without phonons nothing is absorbed between the two.", "The transition across r²SCAN+rVV10's least direct gap, at the zone-boundary point k = (0.5, 0, 0), is weak: its Kane energy 2|p|²/m is 0.01 eV, as a mean over polarisations. That is summed over the 2 transitions within about 0.03 eV of the lowest. The first transition at that point whose mean Kane energy is 1 eV or more lies 0.69 eV higher.", "Some polarisation reaches 1 per μm at 3.52 eV, and at 3.75 eV all of them do, a spread of 0.23 eV. The first polarisation lies along b and the last along b, 0° apart.", "Up to 11 eV, the mean ε₂, smoothed by 0.1 eV, has 7 peaks, of which the lowest in energy and the most prominent are 12 at 4.1 eV, 2.4 at 6.0 eV, 5.5 at 6.7 eV and 2.7 at 7.5 eV.", "The remaining notes are on the crystal's structure and ground state.", "Its volume ends 8% smaller than in the measured structure from which it began. The calculation leaves out thermal and zero-point expansion."]}, "run_times": {"this_property": ["HSE06 single point with band energies (52 atoms, 24 k-points, bands at 4 k-points): 34 s on 32 vCPUs (Intel Xeon).", "r²SCAN+rVV10 single point with independent-particle optics (52 atoms, 40 k-points, 20-point k-mesh for the optics, 201 bands, k·p interpolation between the k-points): 27 s on 16 vCPUs (AMD EPYC).", "r²SCAN+rVV10 single point with independent-particle optics (52 atoms, 40 k-points, 1 k-point for the optics, 67 empty bands): 19 s on 16 vCPUs (AMD EPYC).", "Together these used 30 vCPU-minutes."]}}